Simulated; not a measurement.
{"formula": "MgTi5", "space_group": "Cm", "property": "plasma frequency and Fermi velocity", "method": {"name": "r²SCAN", "program": "The DFT code and BoltzTraP2 26.3.1", "known_error": "In our tests on 28 metals, its plasma frequencies missed the measured ones by 13% in the median and were mostly too high, most of all in the magnets Fe and FeSn, at 1.7 and 2.6 times the measured."}, "notes": ["BoltzTraP2 interpolated the bands from 702 irreducible k-points. The sums over the Fermi surface are at 300 K, without spin–orbit coupling. The plasma frequency is Drude's, unscreened. All electrons are taken to have one mean free path λ, which isn't calculated. Correlations that make electrons heavier are left out.", "These are the figures of the magnetic order that is given, and can change much with that order."], "caution": "The crystal's structure or ground state is in some doubt; see the notes after the results.", "structure": {"cell": {"a": 11.008, "b": 2.856, "c": 7.078, "beta": 103.65}, "sites": [["Mg", "2a", 0, 0, 0], ["Ti", "2a", 0.0709, 0, 0.6232], ["Ti", "2a", 0.3293, 0, 0.6655], ["Ti", "2a", 0.3999, 0, 0.3133], ["Ti", "2a", 0.6782, 0, 0.3414], ["Ti", "2a", 0.7341, 0, 0.9669]], "relaxed_in": "r²SCAN", "starting_structure": "a calculated one from the Alexandria database"}, "values": {"plasma_frequency_eV": 1.47, "rms_fermi_velocity_1e5_m_per_s": 1.26, "resistivity_times_mean_free_path_1e-16_ohm_m2": 31.4, "lowest_plasma_frequency_eV": 0.87, "highest_plasma_frequency_eV": 1.71, "resistivity_times_mean_free_path_along_best_axis_1e-16_ohm_m2": 24.3, "resistivity_times_mean_free_path_along_worst_axis_1e-16_ohm_m2": 71.4}, "ground_state": {"method": "r²SCAN", "program": "dft", "energy_above_hull_meV_per_atom": 96, "magnetic_order": "antiferromagnetic"}, "notes_on_the_results": {"notes": ["The plasma frequency is 1.71 eV along b, 1.66 along c and 0.87 normal to the bc plane, with a root mean square of 1.47. On their own k-mesh, these sums have 0.93 states per eV and atom at the Fermi level.", "The resistivity times λ is 24.3 × 10⁻¹⁶ Ω m² at 3° from c, 24.9 along b and 71.4 at 3° from the normal to the bc plane, with a harmonic mean of 31.4.", "The remaining notes are on the crystal's structure and ground state.", "Another structure of this formula, one from the Materials Project in space group P-6m2, lies 23 meV per atom below the crystal.", "DFT often gives a metal weak moments that the real one lacks, so this one's may not be real."]}, "run_times": {"this_property": ["r²SCAN single point with band energies, 5 runs (12 atoms, 480 k-points, spin-polarised): from 66 s (bands at 110 k-points) to 2.5 min (bands at 320 k-points) on 16 vCPUs (Intel Xeon), summing to 8.9 min.", "BoltzTraP2, band interpolation and Boltzmann transport, 3 runs (12 atoms, 18 bands): from 5 s (110 irreducible k-points) to 7 s (702 irreducible k-points) on 4 vCPUs (AMD EPYC), summing to 17 s.", "Together these used 2.4 vCPU-hours."]}}